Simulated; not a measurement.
{"formula": "V2WRu", "space_group": "P4/mmm", "property": "optical response and colour of a metal", "method": {"name": "r²SCAN", "program": "dft", "known_error": "In our tests on 21 metals, its reflectance near 633 nm missed the measured one by 4 percentage points in the median, but by 19 to 28 in copper, TiN and AuAl₂, and in an earlier test by 38 in VN."}, "notes": ["The spectrum is that of independent particles, without local fields or spin–orbit coupling. The free electrons' damping isn't calculated, but taken as 0.1 eV. The transitions between bands are smeared by 0.1 eV, and their lifetimes, which would smooth peaks and dips, are left out.", "A reflectance is a flat surface's at normal incidence, and the colour is that of its mirror reflection in daylight. They and ε are means over polarisations. The film is free-standing and has that mean ε, and the sunlight is AM1.5G. The sphere is far smaller than the wavelength, and a value for a range is a mean over photon energy. The dip is the lowest clear local minimum from 390 to 750 nm, and its place is only rough.", "The lowest plasmon is taken as the first energy at which ε₁ rises through zero with an ε₂ under 2, or under 5 if that zero is sharp. The strongest peak of energy loss can lie far higher. Over 8 eV ε₁ often grazes zero, so the plasmon can be many eV wide, and another zero could have counted. Its energy hasn't been tested against measurement."], "values": {"unscreened_plasma_energy_of_free_electrons_eV": 4.34, "least_unscreened_plasma_energy_over_polarisations_eV": 3.99, "polarisation_of_plasmon_and_onset": "across c", "lowest_plasmon_eV": 11.91, "interband_onset_eV": null, "reflectance_percent": {"450 nm": 61, "550 nm": 60, "633 nm": 60, "650 nm": 60}, "permittivity_at_633_nm": {"ε1": 3.0, "ε2": 33}, "dip_in_reflectance": {"wavelength_nm": 410, "reflectance_percent": 59}, "interband_ε2": {"0.5 eV": 118, "0.75 eV": 122, "1 eV": 52, "1.25 eV": 39, "1.5 eV": 34, "2 eV": 32, "3 eV": 26, "5 eV": 15}, "colour_CIELAB": {"L*": 82, "a*": 0, "b*": -1, "C*": 1}, "sunlight_absorbed_by_an_opaque_piece_percent": 35, "daylight_through_a_10_nm_film_percent": 12, "width_of_hyperbolic_range_eV": 0.0, "absorption_of_a_small_sphere_in_water_um2_per_um3": {"400 to 700 nm": 8.6, "700 to 1350 nm": 3.6}, "mean_interband_ε2_from_800_to_2500_nm": 75}, "structure": {"cell": {"a": 3.024, "c": 6.08}, "sites": [["V", "2g", 0, 0, 0.2506], ["W", "1c", 0.5, 0.5, 0], ["Ru", "1d", 0.5, 0.5, 0.5]], "relaxed_in": "r²SCAN", "starting_structure": "a calculated one from the Alexandria database"}, "ground_state": {"method": "r²SCAN", "program": "dft", "energy_above_hull_meV_per_atom": 22, "magnetic_order": "none"}, "notes_on_the_results": {"notes": ["The free electrons' plasma energy is 4.34 eV (4.5 across c and 4.0 along c). The plasmon is given for light polarised across c, where the crystal conducts best. That polarisation's ε₁ first rises through zero at 0.40 eV, but with an ε₂ of 130 that is too damped to count as a plasmon. The lowest zero that is sharp, or has little loss, is the plasmon at 11.91 eV.", "Up to 8 eV, the mean ε₂ of the transitions between bands has a local peak of 175 at 0.6 eV. For light polarised across c, the ε₂ of the transitions between bands is already over 1 at 0.3 eV, the lowest energy that is looked at, so no onset is given. A clear window, in which it stays under 1 just above the plasmon, is looked for only where the plasmon lies under 5 eV.", "The absorption of a small sphere of it in water has no strong, clear peak between 0.5 and 5 eV, but rises to 32 μm² per μm³ by 5 eV. The sphere's plasmon needs ε₁ near −3.5 and a small ε₂.", "From 2.88 eV to 3.41 eV, ε₁ is negative for one polarisation and positive for another, and that is the widest of several such stretches. But to count as hyperbolic it has to be larger in size than ε₂ in both, and no such range is 0.05 eV wide. Within that stretch it comes nearest at 3.08 eV, where ε is −3.3 + 27i across c and 2.3 + 24i along c."]}, "run_times": {"this_property": ["r²SCAN single point with independent-particle optics (4 atoms, 980 k-points, 245-point k-mesh for the optics, 68 bands, k·p interpolation between the k-points): 52 s on 4 vCPUs (Intel Xeon)."]}}